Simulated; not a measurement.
{"formula": "CuRhTe4", "space_group": "P2/m", "property": "plasma frequency and Fermi velocity", "method": {"name": "r²SCAN+rVV10", "program": "The DFT code and BoltzTraP2 26.3.1", "known_error": "In our tests on 28 metals, its plasma frequencies missed the measured ones by 13% in the median and were mostly too high, most of all in the magnets Fe and FeSn, at 1.7 and 2.6 times the measured."}, "notes": ["BoltzTraP2 interpolated the bands from 1001 irreducible k-points. The sums over the Fermi surface are at 300 K, without spin–orbit coupling. The plasma frequency is Drude's, unscreened. All electrons are taken to have one mean free path λ, which isn't calculated. Correlations that make electrons heavier are left out."], "values": {"plasma_frequency_eV": 2.77, "rms_fermi_velocity_1e5_m_per_s": 4.66, "resistivity_times_mean_free_path_1e-16_ohm_m2": 31.5, "lowest_plasma_frequency_eV": 1.83, "highest_plasma_frequency_eV": 3.25, "resistivity_times_mean_free_path_along_best_axis_1e-16_ohm_m2": 25.0, "resistivity_times_mean_free_path_along_worst_axis_1e-16_ohm_m2": 63.0}, "structure": {"cell": {"a": 5.322, "b": 3.961, "c": 7.075, "beta": 89.01}, "sites": [["Cu", "1a", 0, 0, 0], ["Rh", "1f", 0, 0.5, 0.5], ["Te", "2m", 0.284, 0, 0.6274], ["Te", "2n", 0.2204, 0.5, 0.1622]], "relaxed_in": "r²SCAN+rVV10", "starting_structure": "a calculated one from the Alexandria database"}, "ground_state": {"method": "r²SCAN+rVV10", "program": "dft", "energy_above_hull_meV_per_atom": 9, "magnetic_order": "none"}, "notes_on_the_results": {"notes": ["The plasma frequency is 3.25 eV along b, 3.02 at 14° from [101] and 1.83 at 2° from [10−1], with a root mean square of 2.77. On their own k-mesh, these sums have 0.34 states per eV and atom at the Fermi level.", "The resistivity times λ is 25.0 × 10⁻¹⁶ Ω m² along b, 25.5 at 14° from [101] and 63.0 at 2° from [10−1], with a harmonic mean of 31.5."]}, "run_times": {"this_property": ["r²SCAN+rVV10 single point with band energies, 5 runs (6 atoms, 280 k-points): from 9 s (bands at 145 k-points) to 16 s (bands at 1,001 k-points) on 16 vCPUs (AMD EPYC), summing to 63 s.", "BoltzTraP2, band interpolation and Boltzmann transport, 3 runs (6 atoms): from 3 s (4 bands, 145 irreducible k-points) to 5 s (5 bands, 1,001 irreducible k-points) on 4 vCPUs (AMD EPYC), summing to 12 s.", "Together these used 18 vCPU-minutes."]}}